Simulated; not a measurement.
{"formula": "MgSiP2", "space_group": "I-42d", "property": "an insulator's quasiparticle gap, as photoemission measures it", "method": {"name": "G₀W₀, starting from the crystal as relaxed in r²SCAN", "program": "dft", "settings": {"start": "PBE"}, "as_run": ["G₀W₀ from PBE, by the DFT code, on the structure that r²SCAN relaxed in the DFT code, with the screening's full dependence on frequency and without spin–orbit coupling or phonons."], "by_quantity": ["band gap, least direct gap: G₀W₀ from PBE"], "in_general": "One step of many-body perturbation theory corrects a starting functional's band edges for screened exchange and correlation. Excitons, phonons and spin–orbit coupling, which usually lower absorption edges, are left out. Started from r²SCAN it averaged 0.1 eV above 24 simple solids' measured gaps, and started from HSE06 0.3, scattering by 0.2. From r²SCAN, shallow filled d levels left gaps too narrow, by 1.4 eV in CuCl and 0.5 in ZnO, probably partly because our basis is incomplete. The DFT code calculates the quasiparticle levels. Our own scripts extrapolate them in plane waves and k-points, interpolate the corrections onto the crystal's denser bands, and for heavy atoms may estimate spin–orbit coupling from its effect in r²SCAN.", "caveats": ["One step of GW depends on its start. From PBE it usually leaves gaps too narrow, most with shallow filled d levels, or where it more than doubles PBE's gap."]}, "notes": ["G₀W₀ from PBE, by the DFT code, on the structure that r²SCAN relaxed in the DFT code, with the screening's full dependence on frequency and without spin–orbit coupling or phonons."], "values": {"band_gap_by_G₀W₀_from_PBE_in_eV": 2.17, "least_direct_gap_by_G₀W₀_from_PBE_in_eV": 2.17, "excess_of_the_least_direct_gap_over_the_band_gap_by_G₀W₀_from_PBE_in_eV": 0}, "structure": {"cell": {"a": 5.721, "c": 10.195}, "sites": [["Mg", "4a", 0, 0, 0], ["Si", "4b", 0, 0, 0.5], ["P", "8d", 0.2927, 0.25, 0.125]], "relaxed_in": "r²SCAN", "starting_structure": "a calculated one from the Open Quantum Materials Database"}, "notes_on_the_results": {"notes": ["Band gap by G₀W₀: 2.17 eV, direct, at Γ.", "In PBE, G₀W₀'s two edge states lie 1.35 eV apart. With bare exact exchange in place of PBE's exchange and correlation they would lie 6.9 eV apart, so screening takes back 4.7 eV. The quasiparticles' weights Z are 0.75 at the top and 0.78 at the bottom.", "Convergence: 32 k-points, with the screening and the empty bands cut off at 100 eV, give an unconverged 1.92 eV. Extrapolating the mesh, from 16 and 32 points, changes that by +0.07 eV. Extrapolating the basis, by runs with harder PAW files and cutoffs of up to 260 eV on a coarser mesh, and by a remainder that is fitted to higher cutoffs in small cells, changes it by +0.19 eV. The numerical error is about ±0.08 eV, mostly from the k-mesh."], "on_the_method": {"caveats": ["The numerical error is about ±0.08 eV, mostly from the k-mesh."], "uncertainty_of_the_calculation": {"band gap": "0.08 eV"}}}, "run_times": {"this_calculation": ["G₀W₀@PBE quasiparticle energies with their ground state, 6 runs (8 atoms): from 27 s (4 k-points, 403 bands, 100 eV screening cutoff) to 20 min (4 k-points, 1,612 bands, 260 eV screening cutoff) on 4 vCPUs (Intel Xeon), summing to 32 min.", "r²SCAN single point with band energies (8 atoms, 75 k-points, bands at 6 k-points): 7 s on 4 vCPUs (Intel Xeon).", "Together these used 2.1 vCPU-hours."]}}